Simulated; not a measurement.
{"formula": "Sr2HfO4", "space_group": "I4_1/acd", "property": "phonon spectrum", "method": {"name": "harmonic phonons by finite displacements in r²SCAN", "program": "Our DFT code for the forces and phonopy 4.13 for the interpolation, with our own scripts for the force constants and sums", "known_error": "In our tests of r²SCAN, 11 of 136 crystals with a measured structure had an imaginary mode, and in 7 crystals whose lowest mode was at 20i to 73i cm⁻¹, VASP's lay within 9 cm⁻¹ of it."}, "notes": ["The force constants are from frozen waves at 4 distinct wavevectors, on a superlattice that is at least 11 Å across.", "The LO–TO splitting is from Born charges and ε∞ found by perturbation theory in our DFT code with r²SCAN.", "The zone's boundary is listed only where a wave doubles the cell.", "The dispersion's lines are in the reciprocal axes of the conventional cell, and run from Γ up to the wave that doubles the primitive cell. A point with * is interpolated, which is least sure for the lowest branches, and can make a real mode imaginary. At ζ = 0 the longitudinal modes have their shift for that direction.", "A negative frequency is an imaginary one.", "Wavevectors q are in the reciprocal axes of the conventional cell.", "The values leave out spin–orbit coupling.", "The remaining notes are on the crystal's structure and ground state.", "The gap in r²SCAN is typically 20 to 30% too narrow, by our tests."], "caution": "Some of these results are doubtful; see the notes after them.", "values": {"has_imaginary_modes": true, "most_imaginary_frequency_cm-1": -74, "most_imaginary_at": "q = (0, 0, 1)", "highest_frequency_cm-1": 831, "optical_frequencies_at_gamma_cm-1": [-51, -51, -49, -49, 47, 47, 54, 54, 57, 57, 66, 66, 78, 78, 93, 93, 101, 101, 122, 137, 137, 141, 141, 146, 146, 148, 148, 161, 172, 172, 177, 180, 184, 185, 185, 189, 189, 192, 192, 202, 202, 205, 205, 232, 233, 233, 233, 271, 271, 272, 272, 285, 286, 299, 299, 299, 299, 308, 376, 376, 376, 376, 422, 423, 423, 471, 471, 478, 510, 510, 565, 579, 579, 579, 579, 586, 643, 650, 650, 831, 831], "frequencies_at_zone_boundary_cm-1": {"q = (0, 0, 1)": [-74, -74, 25, 25, 35, 35, 39, 39, 39, 39, 65, 65, 68, 68, 75, 75, 75, 75, 97, 97, 98, 98, 121, 121, 143, 143, 152, 152, 170, 170, 170, 170, 175, 175, 177, 177, 180, 180, 180, 180, 183, 183, 211, 211, 224, 224, 225, 225, 232, 232, 266, 266, 273, 273, 285, 285, 286, 286, 313, 313, 371, 371, 380, 380, 425, 425, 437, 437, 455, 455, 515, 515, 575, 575, 579, 579, 579, 579, 639, 639, 650, 650, 831, 831], "q = (1/2, 0, 1/2)": [44, 44, 53, 53, 57, 57, 62, 62, 69, 69, 72, 72, 87, 87, 91, 91, 97, 97, 107, 107, 123, 123, 128, 128, 137, 137, 150, 150, 157, 157, 165, 165, 171, 171, 178, 178, 194, 194, 198, 198, 203, 203, 212, 212, 232, 232, 250, 250, 254, 254, 266, 266, 271, 271, 280, 280, 338, 338, 343, 343, 357, 357, 385, 385, 408, 408, 414, 414, 477, 477, 497, 497, 526, 526, 537, 537, 616, 616, 616, 616, 781, 781, 783, 783], "q = (1/2, 1/2, 0)": [59, 59, 62, 62, 78, 78, 80, 80, 81, 81, 84, 84, 97, 97, 98, 98, 108, 108, 118, 118, 119, 119, 122, 122, 143, 143, 147, 147, 156, 156, 174, 174, 188, 188, 190, 190, 191, 191, 199, 199, 222, 222, 226, 226, 227, 227, 228, 228, 260, 260, 268, 268, 304, 304, 310, 310, 325, 325, 325, 325, 385, 385, 394, 394, 397, 397, 404, 404, 482, 482, 487, 487, 531, 531, 534, 534, 568, 568, 568, 568, 789, 789, 789, 789]}, "dispersion_cm-1": {"(ζ, 0, 0)": {"ζ = 0": [-51, -51, -49, -49, 0, 0, 0, 47, 54, 54, 55, 57, 57, 66, 70, 78, 78, 93, 101, 101, 122, 133, 137, 137, 141, 141, 146, 147, 148, 148, 161, 172, 177, 180, 184, 185, 185, 187, 189, 192, 192, 201, 202, 205, 205, 223, 232, 233, 233, 233, 271, 272, 272, 285, 286, 299, 299, 299, 299, 308, 376, 376, 376, 376, 398, 422, 423, 423, 471, 471, 478, 510, 510, 565, 579, 579, 579, 586, 643, 650, 650, 701, 831, 831], "ζ = 1/2*": [42, 47, 51, 52, 57, 57, 60, 65, 69, 69, 70, 73, 82, 90, 93, 93, 95, 100, 100, 112, 119, 126, 129, 131, 135, 137, 151, 152, 154, 157, 164, 165, 165, 180, 180, 185, 186, 186, 192, 204, 205, 210, 211, 212, 224, 242, 243, 252, 253, 259, 261, 268, 270, 271, 275, 288, 337, 340, 341, 344, 348, 373, 373, 389, 407, 410, 410, 417, 471, 489, 489, 499, 526, 531, 531, 540, 615, 615, 615, 616, 780, 782, 782, 783], "ζ = 1": [-74, -74, 25, 25, 35, 35, 39, 39, 39, 39, 65, 65, 68, 68, 75, 75, 75, 75, 97, 97, 98, 98, 121, 121, 143, 143, 152, 152, 170, 170, 170, 170, 175, 175, 177, 177, 180, 180, 180, 180, 183, 183, 211, 211, 224, 224, 225, 225, 232, 232, 266, 266, 273, 273, 285, 285, 286, 286, 313, 313, 371, 371, 380, 380, 425, 425, 437, 437, 455, 455, 515, 515, 575, 575, 579, 579, 579, 579, 639, 639, 650, 650, 831, 831]}, "(ζ, ζ, 0)": {"ζ = 0": [-51, -51, -49, -49, 0, 0, 0, 47, 54, 54, 55, 57, 57, 66, 70, 78, 78, 93, 101, 101, 122, 133, 137, 137, 141, 141, 146, 147, 148, 148, 161, 172, 177, 180, 184, 185, 185, 187, 189, 192, 192, 201, 202, 205, 205, 223, 232, 233, 233, 233, 271, 272, 272, 285, 286, 299, 299, 299, 299, 308, 376, 376, 376, 376, 398, 422, 423, 423, 471, 471, 478, 510, 510, 565, 579, 579, 579, 586, 643, 650, 650, 701, 831, 831], "ζ = 1/4*": [44, 47, 54, 56, 59, 59, 61, 63, 67, 70, 73, 75, 75, 80, 88, 99, 104, 106, 106, 115, 120, 121, 131, 132, 134, 135, 145, 151, 160, 165, 165, 169, 173, 175, 176, 179, 179, 188, 188, 206, 206, 211, 211, 214, 218, 235, 239, 247, 247, 257, 259, 260, 295, 297, 299, 300, 300, 307, 336, 350, 353, 353, 389, 390, 400, 412, 413, 416, 476, 479, 479, 519, 519, 523, 537, 558, 578, 578, 623, 623, 742, 756, 811, 812], "ζ = 1/2": [59, 59, 62, 62, 78, 78, 80, 80, 81, 81, 84, 84, 97, 97, 98, 98, 108, 108, 118, 118, 119, 119, 122, 122, 143, 143, 147, 147, 156, 156, 174, 174, 188, 188, 190, 190, 191, 191, 199, 199, 222, 222, 226, 226, 227, 227, 228, 228, 260, 260, 268, 268, 304, 304, 310, 310, 325, 325, 325, 325, 385, 385, 394, 394, 397, 397, 404, 404, 482, 482, 487, 487, 531, 531, 534, 534, 568, 568, 568, 568, 789, 789, 789, 789]}, "(0, 0, ζ)": {"ζ = 0": [-51, -51, -49, -49, 0, 0, 0, 47, 47, 54, 54, 57, 57, 66, 66, 78, 78, 93, 93, 101, 101, 122, 137, 137, 141, 141, 146, 146, 148, 148, 161, 172, 172, 177, 184, 185, 185, 186, 189, 189, 192, 192, 202, 202, 205, 205, 232, 233, 233, 233, 271, 271, 272, 272, 285, 286, 299, 299, 299, 299, 376, 376, 376, 376, 422, 423, 423, 428, 471, 471, 510, 510, 565, 579, 579, 579, 579, 586, 634, 643, 650, 650, 831, 831], "ζ = 1/2*": [-68, -68, -19, -19, 20, 20, 39, 42, 42, 50, 50, 60, 60, 68, 68, 76, 76, 94, 94, 100, 100, 106, 126, 126, 144, 144, 150, 150, 155, 155, 168, 173, 173, 179, 181, 181, 181, 181, 183, 184, 189, 189, 204, 204, 215, 215, 231, 231, 232, 233, 269, 269, 272, 272, 285, 286, 289, 289, 309, 309, 373, 373, 379, 379, 423, 427, 429, 429, 464, 464, 513, 513, 568, 579, 579, 579, 579, 583, 636, 642, 650, 650, 831, 831], "ζ = 1": [-74, -74, 25, 25, 35, 35, 39, 39, 39, 39, 65, 65, 68, 68, 75, 75, 75, 75, 97, 97, 98, 98, 121, 121, 143, 143, 152, 152, 170, 170, 170, 170, 175, 175, 177, 177, 180, 180, 180, 180, 183, 183, 211, 211, 224, 224, 225, 225, 232, 232, 266, 266, 273, 273, 285, 285, 286, 286, 313, 313, 371, 371, 380, 380, 425, 425, 437, 437, 455, 455, 515, 515, 575, 575, 579, 579, 579, 579, 639, 639, 650, 650, 831, 831]}}, "density_of_states": {"bin_width_cm-1": 50, "percent_of_modes": [2, 16, 14, 14, 12, 7, 6, 5, 5, 4, 5, 3, 2, 0, 1, 2, 1], "percent_imaginary": 0.7}, "mean_frequency_cm-1": null, "zero_point_energy_meV_per_atom": null, "vibrational_entropy_J_per_K_mol_atoms": null, "isochoric_heat_capacity_J_per_K_mol_atoms": null}, "structure": {"origin_choice": 2, "cell": {"a": 5.707, "c": 26.05}, "sites": [["Sr", "16d", 0, 0.25, 0.0498], ["Hf", "8a", 0, 0.25, 0.375], ["O", "16d", 0, 0.25, 0.2941], ["O", "16f", 0.2019, 0.4519, 0.125]], "relaxed_in": "r²SCAN", "starting_structure": "a calculated one from the Alexandria database"}, "ground_state": {"method": "r²SCAN", "program": "our DFT code", "energy_above_hull_meV_per_atom": 18, "magnetic_order": "none"}, "notes_on_the_results": {"notes": ["There are imaginary modes at 2 of the 4 wavevectors that were calculated. The lowest calculated mode is 74i cm⁻¹ at the zone-boundary point q = (0, 0, 1). It has 67% of its kinetic energy on O and 33% on Sr, and moves the atoms mostly perpendicular to c. O moves furthest. So the crystal would distort at 0 K, unless zero-point motion prevents it. Heat can make such a structure stable, which harmonic phonons can't show.", "The optical frequencies at Γ are without the shift of the longitudinal modes, which takes none above the highest.", "The sums over the modes don't count as values, since they need every mode to be real. With every imaginary mode, which is 0.7% of all, taken as a real one of the same size, the sums over the zone give a mean frequency of 270 cm⁻¹, a zero-point energy of 50.3 meV per atom, and at 298 K an entropy of 27.5 and a heat capacity of 21.0 J/(K·mol of atoms). The lowest gap in the spectrum runs from 437 to 455 cm⁻¹.", "The remaining notes are on the crystal's structure and ground state.", "Another structure of this formula, one from the Materials Project in space group P4_2/ncm, lies 6 meV per atom below the crystal."]}, "run_times": {"this_property": ["Our DFT code, r²SCAN single point (28 atoms, 4×4×4 k-mesh): 24 s on 4 vCPUs (AMD EPYC).", "Our DFT code, r²SCAN single point, 53 runs: from 26 s (28 atoms, 4×4×4 k-mesh) to 2.9 min (56 atoms, 32 k-points) on 16 vCPUs, summing to 51 min.", "Our DFT code, r²SCAN DFPT permittivity and Born charges with their ground state (28 atoms, 25 k-points, further k-points of its own for the field's response): 38 s on 16 vCPUs (AMD EPYC).", "phonopy, phonon spectrum and thermal properties from given force constants (28 atoms): 8 s on 4 vCPUs (AMD EPYC).", "phonopy, phonon density of states from given force constants (28 atoms): 4 s on 4 vCPUs (AMD EPYC).", "phonopy, phonon dispersion from given force constants (28 atoms): 2 s on 4 vCPUs (AMD EPYC).", "Together these used 14 vCPU-hours."]}}